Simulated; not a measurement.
{"formula": "AuICl4", "space_group": "C2/c", "property": "electric field gradients and quadrupole couplings", "method": {"name": "r²SCAN+rVV10", "program": "dft", "known_error": "These runs use's own PAW data, which differ from the ground state's."}, "notes": ["The gradients are for atoms at rest. Vzz is the tensor's principal value of largest size. A coupling is the size of eQVzz/h, for the isotope's tabulated quadrupole moment Q (Stone, IAEA, INDC(NDS)-0833, 2021). A site's number counts its element's sites in the structure's order.", "Spin–orbit coupling is left out, which can move the gradients at and beside Au and I. In our tests it moved some heavy elements' by next to nothing, and Bi's in Bi₂Se₃ by over half."], "caution": "Some of these results are doubtful; see the notes after them.", "values": {"sites": {"Au": {"Vzz_1e21_V_per_m2": -3.72, "asymmetry": 0.16, "Vzz_axis": "at 86° to its shortest bond (to Cl)", "isotope": "197Au", "quadrupole_coupling_size_MHz": 49.2, "highest_NQR_line_MHz": 24.7}, "I": {"Vzz_1e21_V_per_m2": 194, "asymmetry": 0.02, "isotope": "127I", "quadrupole_coupling_size_MHz": 3223, "highest_NQR_line_MHz": 967}, "Cl1": {"Vzz_1e21_V_per_m2": 32.9, "asymmetry": 0.13, "isotope": "35Cl", "quadrupole_coupling_size_MHz": 65.0, "highest_NQR_line_MHz": 32.6}, "Cl2": {"Vzz_1e21_V_per_m2": -23.5, "asymmetry": 0.81, "isotope": "35Cl", "quadrupole_coupling_size_MHz": 46.4, "highest_NQR_line_MHz": 25.6}}}, "structure": {"cell": {"a": 7.72, "b": 13.245, "c": 7.225, "beta": 87.83}, "sites": [["Au", "4e", 0, 0.0342, 0.25], ["I", "4e", 0, 0.6435, 0.25], ["Cl", "8f", 0.1927, 0.085, 0.8406], ["Cl", "8f", 0.1813, 0.1636, 0.3494]], "relaxed_in": "r²SCAN+rVV10", "starting_structure": "a calculated one from the Alexandria database"}, "ground_state": {"method": "r²SCAN+rVV10", "program": "dft", "energy_above_hull_meV_per_atom": 24, "magnetic_order": "none"}, "notes_on_the_results": {"notes": ["By Löwdin's projections in the DFT code, Au's d orbitals hold 9.26 electrons, and dxy + dx²−y² − (dxz + dyz)/2 − dz² is −0.57, with z along the axis of Vzz. These counts move charge from anions to cations, so they compare only between sites with like neighbours, and to about 0.03 electron. A positive imbalance makes Vzz more positive, but uneven p orbitals, which aren't counted, often outweigh it.", "The gradient at Au is less sure than the known error says. Those of linear gold(I) were 11 to 38% too small, and those of square-planar gold(III) up to 1.9 mm/s off, most of all where the measured one is near zero.", "Where the asymmetry is near 1, Vzz's sign and axis say little.", "The remaining notes are on the crystal's structure and ground state.", "In our tests on compounds of Rh, Ir, Pd, Pt or Au with oxygen or a halogen, so narrow a gap in r²SCAN+rVV10 was typically 45 to 65% narrower than HSE06's, which may itself be too wide."]}, "run_times": {"this_property": ["r²SCAN+rVV10 single point with electric field gradients (12 atoms, 5×5×5 k-mesh): 14 s on 4 vCPUs (Intel Xeon).", "r²SCAN+rVV10 single point (12 atoms, 5×5×5 k-mesh): 19 s on 16 vCPUs (Intel Xeon).", "Together these used 6.0 vCPU-minutes."]}}